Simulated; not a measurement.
{"formula": "Sr2YPd4Sn3", "space_group": "P-4m2", "property": "orbital make-up of the electronic states", "method": {"name": "r²SCAN, with Löwdin's projections of the states", "program": "our DFT code", "known_error": "In our tests on 61 crystals, our DFT code and VASP agreed within 0.05 eV on a centre and 1 point on a share nine times in ten, but another choice of orbitals often changes a share by 10 to 60% of itself, and typically moves a centre by 0.1 eV, or by 0.3 for an early metal's d and 0.7 for a metal's p."}, "notes": ["Our DFT code projects the states on free atoms' orbitals, made orthogonal by Löwdin's method, and our own script averages over energy, so counts and shares are approximate.", "A shell's centre is the mean energy of the middle 80% of its filled states, over all its element's atoms, and its marks are the means around their 10% and 90% points. Its count includes its share of the bonds, so a formally empty shell has one too.", "Energies are from the Fermi level, and states are counted down to −12 eV, or −17 for Y 4d, Sn 5s and Sn 5p. A shell may have gaps between its marks, so its centre is a mean and needn't be a level. Weight in a distant band can pull a mark far out, and the centre too.", "Densities of states are of both spins, and are converged to about 5%, except beside narrow peaks and in dips. Those at the Fermi level are averaged over about 0.1 eV, so beside a steep edge they take in its tail.", "The rest of the states lies in shells that aren't named, such as most elements' outer s, or in no orbital, as between the atoms. Most metals' empty p shells aren't projected on, so their neighbours' counts and shares take in part of that weight.", "The empty d shell of Sr is projected on for the shares, and not for the counts.", "The d shells of Sr and Y are wide enough to take in part of the neighbours' states, so their weight in the filled states and at the Fermi level can be too high.", "These states are calculated without spin–orbit coupling, which would split Sn 5p."], "values": {"filled_shells": {"Y 4d": {"electrons_per_atom": 2.0, "centre_eV": -2.31, "lower_mark_eV": -5.4, "upper_mark_eV": -0.3}, "Pd 4d": {"electrons_per_atom": 9.4, "centre_eV": -3.25, "lower_mark_eV": -4.2, "upper_mark_eV": -2.1}, "Sn 5s": {"electrons_per_atom": 1.5, "centre_eV": -7.61, "lower_mark_eV": -8.6, "upper_mark_eV": -2.7}, "Sn 5p": {"electrons_per_atom": 3.1, "centre_eV": -2.57, "lower_mark_eV": -4.5, "upper_mark_eV": -0.4}}, "states_at_the_fermi_level_per_eV_per_atom": 0.46, "mean_states_per_eV_per_atom_in_ranges_from_the_fermi_level": {"−1.5 to 0 eV": 0.51, "−0.3 to 0 eV": 0.5, "0 to 0.3 eV": 0.48, "0 to 1.5 eV": 0.49}, "shares_at_the_fermi_level_percent": {"Sn 5p": 36, "Sr 4d": 19, "Pd 4d": 18, "Y 4d": 13, "Sn 5s": 3, "the rest": 12}, "states_at_the_fermi_level_per_eV_per_atom_of_its_element": {"Sr 4d": 0.43, "Y 4d": 0.57, "Pd 4d": 0.21, "Sn 5s": 0.04, "Sn 5p": 0.55}}, "structure": {"cell": {"a": 4.629, "c": 11.211}, "sites": [["Sr", "2g", 0, 0.5, 0.2707], ["Y", "1a", 0, 0, 0], ["Pd", "1c", 0.5, 0.5, 0.5], ["Pd", "1d", 0, 0, 0.5], ["Pd", "2g", 0, 0.5, 0.8549], ["Sn", "1b", 0.5, 0.5, 0], ["Sn", "2g", 0, 0.5, 0.6192]], "relaxed_in": "r²SCAN", "starting_structure": "a calculated one from the Alexandria database"}, "ground_state": {"method": "r²SCAN", "program": "our DFT code", "energy_above_hull_meV_per_atom": 45, "magnetic_order": "none"}, "notes_on_the_results": {"notes": ["Within 1.5 eV of the Fermi level the density of states, per eV and atom and averaged over about 0.1 eV, is highest (0.67) at −0.35 eV. Within 1.5 eV of the Fermi level it is lowest (0.25) at the lower end of that range."]}, "run_times": {"this_property": ["Our DFT code, r²SCAN single point with density of states, 2 runs (10 atoms, 256 k-points, 1,176-point k-mesh for the density of states): 41 to 49 s each on 16 vCPUs (AMD EPYC).", "Of these, the runs added for the analysis of the shells (methods run: r²SCAN) used 13 vCPU-minutes.", "Of these, the runs added for the analysis of the Fermi level (methods run: r²SCAN) used 11 vCPU-minutes.", "A calculation may also rest on runs that weren't added for it."]}}